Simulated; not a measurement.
{"formula": "CeHo3S6", "space_group": "P2_1/m", "property": "phonon spectrum", "method": {"name": "harmonic phonons by finite displacements in r²SCAN", "program": "Our DFT code for the forces and phonopy 4.13 for the interpolation, with our own scripts for the force constants and sums", "known_error": "Our tests against measurement had no spectrum whose electrons changed their state."}, "notes": ["Wavevectors q are in the reciprocal axes of the conventional cell.", "Our tests of these vibrations against measurement had no crystal with a partly filled 4f shell in the core.", "The remaining notes are on the crystal's structure and ground state.", "Ho is calculated as trivalent, with its 4f electrons held in the core, so their moment and levels are left out. Its PAW file is pslibrary's, regenerated with an added f projector that was set by agreement with VASP.", "r²SCAN leaves the 4f electron of trivalent Ce at the Fermi level, which can make an insulator a metal. A partly filled 4f shell has several states in r²SCAN, and a calculation can end in one that is up to 0.1 eV per atom above the lowest.", "Beside the open 4f shell of trivalent Ce, Eu or Yb, the gap in r²SCAN usually opens at the 4f levels, and was 4 to 8 times too narrow in our tests on five oxides.", "r²SCAN can choose the wrong magnetic order, or give one to a crystal that really has none."], "caution": "Some of these results are doubtful; see the notes after them.", "structure": {"cell": {"a": 11.041, "b": 3.98, "c": 11.305, "beta": 108.8}, "sites": [["Ce", "2e", 0.0494, 0.25, 0.1944], ["Ho", "2e", 0.1611, 0.25, 0.587], ["Ho", "2e", 0.4422, 0.25, 0.3331], ["Ho", "2e", 0.6792, 0.25, 0.0015], ["S", "2e", 0.1192, 0.25, 0.9631], ["S", "2e", 0.394, 0.25, 0.558], ["S", "2e", 0.478, 0.25, 0.1115], ["S", "2e", 0.7329, 0.25, 0.7714], ["S", "2e", 0.8033, 0.25, 0.2511], ["S", "2e", 0.9178, 0.25, 0.5928]], "relaxed_in": "r²SCAN", "starting_structure": "a calculated one from the Materials Project"}, "values": {"has_imaginary_modes": null, "highest_frequency_cm-1": null, "mean_frequency_cm-1": null, "zero_point_energy_meV_per_atom": null, "vibrational_entropy_J_per_K_mol_atoms": null, "isochoric_heat_capacity_J_per_K_mol_atoms": null}, "ground_state": {"method": "r²SCAN", "program": "our DFT code", "energy_above_hull_meV_per_atom": 0, "magnetic_order_without_the_4f_moments_of_Ho": "ferromagnetic", "kind_of_order_is_decided_in_this_method": false}, "notes_on_the_results": {"notes": ["The spectrum isn't settled, since shifts of the atoms by about 0.003 Å changed the energy or the moments by more than harmonic forces allow.", "So the following numbers, which the forces give all the same, don't count as values. They may be far off, and show neither that the crystal is stable nor that it would distort. They were found by frozen waves at 8 distinct wavevectors, interpolated by phonopy from a superlattice that is at least 7 Å across. Its magnetic state has less symmetry than its space group, as has any distortion that comes with it, which can split modes, and where it makes two kinds of one named point, the softer is listed. The lowest mode is 36i cm⁻¹ at q = (1/2, 0, 0).", "At Γ the optical modes are at 26, 55, 60, 62, 64, 67, 68, 70, 71, 71, 79, 82, 96, 99, 114, 117, 124, 125, 127, 132, 149, 167, 170, 174, 180, 183, 184, 198, 198, 198, 206, 210, 212, 216, 217, 218, 225, 225, 226, 229, 232, 243, 243, 248, 250, 251, 253, 264, 278, 286, 290, 294, 302, 307, 334, 335 and 344 cm⁻¹. That is without the field of a longitudinal wave, with which the highest is 346 cm⁻¹. The whole spectrum's top is 347 cm⁻¹.", "On the zone's boundary, where a wave doubles the cell, the lowest mode at each point is 36i cm⁻¹ at q = (1/2, 0, 0), 26i cm⁻¹ at q = (0, 0, 1/2), 32 cm⁻¹ at q = (1/2, 0, 1/2), 37 cm⁻¹ at q = (1/2, 1/2, 0), 44 cm⁻¹ at q = (0, 1/2, 0), 63 cm⁻¹ at q = (1/2, 1/2, 1/2) and 64 cm⁻¹ at q = (0, 1/2, 1/2).", "With every imaginary mode, which is 0.1% of all, taken as a real one of the same size, the sums over the zone give a mean frequency of 182 cm⁻¹, a zero-point energy of 33.8 meV per atom, and at 298 K an entropy of 32.7 and a heat capacity of 23.1 J/(K·mol of atoms).", "The remaining notes are on the crystal's structure and ground state.", "The magnetic order is undecided, since the lowest states are too close to rank with confidence.", "The gap depends on the order: in r²SCAN and on the same k-points, another state, with opposed spins and no net moment, has a gap that is 0.06 eV wider."]}, "run_times": {"this_property": ["Our DFT code, r²SCAN single point, 61 runs (20 atoms, 128 k-points, spin-polarised): 16 to 35 min each on 16 vCPUs (AMD EPYC), summing to 27 h.", "Our DFT code, r²SCAN single point, 210 runs (40 atoms, 64 k-points, spin-polarised): 26 min to 3.2 h each on 32 vCPUs, summing to 255 h.", "Our DFT code, r²SCAN single point, with its SCF unconverged, 420 runs (spin-polarised): from 11 min (20 atoms, 128 k-points) to 1.8 h (40 atoms, 64 k-points) on 16 vCPUs, summing to 390 h.", "Our DFT code, PBEsol+U single point, 3 runs (spin-polarised): from 36 s (20 atoms, 90 k-points) to 6.5 min (40 atoms, 12 k-points) on 16 vCPUs, summing to 7.9 min.", "Our DFT code, PBEsol+U single point (40 atoms, 64 k-points, spin-polarised): 11 min on 32 vCPUs (Intel Xeon).", "Our DFT code, PBEsol+U search for the lowest filling of the orbitals, with its SCF unconverged (40 atoms, 4 k-points, spin-polarised, light settings): 7.7 min on 4 vCPUs (AMD EPYC).", "Our DFT code, PBEsol+U relaxation, 2 runs (40 atoms, spin-polarised): 8.0 min (48 k-points, 2 steps) and 18 min (24 k-points, 13 steps) on 16 vCPUs (AMD EPYC).", "Our DFT code, PBEsol+U single point with band energies, 2 runs (20 atoms, 90 k-points, spin-polarised): 26 s (bands at 7 k-points) and 73 s (bands at 186 k-points) on 16 vCPUs (AMD EPYC).", "Our DFT code, PBEsol+U DFPT permittivity and Born charges with their ground state (20 atoms, 90 k-points, 432-point k-mesh for the field's response in a reduced basis, spin-polarised): 13 min on 32 vCPUs (Intel Xeon).", "phonopy, phonon spectrum and thermal properties from given force constants (20 atoms): 8 s on 4 vCPUs (AMD EPYC).", "Together these used 14864 vCPU-hours."]}}